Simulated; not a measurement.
{"formula": "V2InC", "space_group": "R-3m", "property": "electric field gradients and quadrupole couplings", "method": {"name": "r²SCAN", "program": "dft", "known_error": "In our tests on 74 crystals, none a known magnet or with a U, 83 quadrupole couplings lay typically 10% from the measured ones, but small ones can be far off, and in four salts with nearly degenerate d orbitals Fe's Mössbauer splittings were mostly 1.6 to 3 times too large."}, "notes": ["The gradients are for atoms at rest. Vzz is the tensor's principal value of largest size. A coupling is the size of eQVzz/h, for the isotope's tabulated quadrupole moment Q (Stone, IAEA, INDC(NDS)-0833, 2021).", "Spin–orbit coupling is left out, which can move the gradients at and beside In. In our tests it moved some heavy elements' by next to nothing, and Bi's in Bi₂Se₃ by over half.", "The gradients are those of the magnetic state, whose order, uneven filling of the orbitals or slight distortion can give a site a gradient or an asymmetry that the structure's symmetry forbids. Where it makes a site's atoms differ, the largest is given. An NQR line leaves out the hyperfine field of that order, which would split it."], "caution": "Some of these results are doubtful; see the notes after them.", "values": {"sites": {"V": {"Vzz_1e21_V_per_m2": 0.73, "asymmetry": 0.29, "isotope": "51V", "quadrupole_coupling_size_MHz": 0.918, "highest_NQR_line_MHz": 0.195}, "In": {"Vzz_1e21_V_per_m2": -21.9, "asymmetry": 0.09, "Vzz_axis": "along c", "isotope": "115In", "quadrupole_coupling_size_MHz": 408, "highest_NQR_line_MHz": 68.0}, "C": {"Vzz_1e21_V_per_m2": 0.24, "asymmetry": 0.14}}}, "structure": {"cell": {"a": 3.017, "c": 20.419}, "sites": [["V", "6c", 0, 0, 0.2179], ["In", "3a", 0, 0, 0], ["C", "3b", 0, 0, 0.5]], "relaxed_in": "r²SCAN", "starting_structure": "a calculated one from the Alexandria database"}, "ground_state": {"method": "r²SCAN", "program": "dft", "energy_above_hull_meV_per_atom": 38, "magnetic_order": "antiferromagnetic"}, "notes_on_the_results": {"notes": ["By Löwdin's projections, In's p orbital along the axis of Vzz holds 1.06 electrons, and the two across it 0.67 each on average. These counts move charge from anions to cations, so they compare only between sites with like neighbours, and to about 0.03 electron. In our tests such counts followed large changes of a gradient, but not always those of about 10%.", "At V and C, a coarser mesh of k-points may change the gradient by up to a quarter, or by 0.04 × 10²¹ V/m² where it is small.", "The remaining notes are on the crystal's structure and ground state.", "The crystal lies 38 meV per atom above another structure of this formula, one from the Materials Project in space group P6_3/mmc.", "DFT often gives a metal weak moments that the real one lacks, so this one's may not be real.", "In its magnetic order, a distortion strains the crystal by up to 0.5% and shifts atoms by up to 0.01 Å, which is averaged out in the structure that is given."]}, "run_times": {"this_property": ["r²SCAN single point with electric field gradients, 2 runs (8 atoms, spin-polarised): 31 s (1,764 k-points) and 88 s (3,640 k-points) on 16 vCPUs.", "r²SCAN single point (8 atoms, 2,662 k-points, spin-polarised): 72 s on 16 vCPUs (AMD EPYC).", "Together these used 51 vCPU-minutes."]}}